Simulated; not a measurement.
{"formula": "VMoRh2", "space_group": "Cmmm", "property": "Bader charges", "method": {"name": "r²SCAN, with Bader's analysis of the density", "program": "our DFT code", "known_error": "In our tests on over 100 crystals, our DFT code's and VASP's mean charges of an element differed by 0.01 e in the median, and by about 0.3 e at most, in perchlorates, where our DFT code's match a calculation with all the electrons."}, "notes": ["A Bader charge is not an oxidation state: in a salt it's usually smaller, and in an alloy it also counts how the atoms share the space.", "Our own script averages the atoms' charges, and gives any maximum of the density on a bond between two like atoms of a non-metal or metalloid to those atoms.", "Electrons between the atoms, as in an electride, count as an atom's unless the density has a maximum there."], "values": {"mean_charges_e": {"V": 1.05, "Mo": 0.6, "Rh": -0.83}, "mean_basin_volumes_Å3": {"V": 10.0, "Mo": 13.6, "Rh": 16.2}}, "structure": {"cell": {"a": 5.421, "b": 7.586, "c": 2.72}, "sites": [["V", "2a", 0, 0, 0], ["Mo", "2b", 0.5, 0, 0], ["Rh", "4f", 0.25, 0.25, 0.5]], "relaxed_in": "r²SCAN", "starting_structure": "a calculated one from the Alexandria database"}, "ground_state": {"method": "r²SCAN", "program": "our DFT code", "energy_above_hull_meV_per_atom": 43, "magnetic_order": "none"}, "run_times": {"this_property": ["Our DFT code, r²SCAN single point with Bader charges (4 atoms, 3,672 k-points): 30 s on 4 vCPUs (AMD EPYC)."]}}